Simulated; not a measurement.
{"formula": "CaLa3Al2", "space_group": "Pmc2_1", "property": "magnetic moments under pressure", "method": {"name": "r²SCAN, from cells of slightly less and more volume with the shape and atoms relaxed, at 0 K", "program": "dft", "known_error": "In our tests of r²SCAN on three strongly magnetic metals, the net moment's fall with pressure was within 12% of the measured one in two of them, but three times too small in YFe₂, and in 29 crystals whose d ln m/d ln V was 1 or more, another meta-GGA found no magnetic order in half, and typically differed by a factor of two in the rest."}, "caution": "Some of these results are doubtful; see the notes after them.", "values": {"log_moment_slope_with_log_volume": null, "hydrostatic_bulk_modulus_GPa": 37.6}, "structure": {"cell": {"a": 5.427, "b": 9.698, "c": 6.973}, "sites": [["Ca", "2a", 0, 0.026, 0], ["La", "2a", 0, 0.3294, 0.2839], ["La", "2b", 0.5, 0.1677, 0.7317], ["La", "2b", 0.5, 0.4646, 0.0153], ["Al", "2a", 0, 0.3402, 0.7743], ["Al", "2b", 0.5, 0.1569, 0.2419]], "relaxed_in": "r²SCAN", "starting_structure": "a calculated one from the Alexandria database"}, "ground_state": {"method": "r²SCAN", "program": "dft", "energy_above_hull_meV_per_atom": 30, "magnetic_order": "ferromagnetic", "kind_of_order_is_decided_in_this_method": false}, "notes_on_the_results": {"notes": ["With 2% less and more volume (steps of 0.02 in ln V), and the shape and atoms relaxed, in the same magnetic order, the pressure changes by +0.78 and −0.72 GPa, which is a bulk modulus of 37.6 GPa. Each 1% of volume changes a by 0.27%, b by 0.40% and c by 0.33%.", "The moments are lost when squeezed, so no slope is given. From the squeezed cell to the stretched one, the integral of the spin density's size is 0.009, 0.066 and 0.100 μB per atom.", "Its elastic constants didn't settle whether the structure is mechanically stable, and these results are for it with its symmetry kept.", "The remaining notes are on the crystal's structure and ground state.", "The magnetic order is undecided, since the lowest states are too close to rank with confidence. DFT often gives a metal weak moments that the real one lacks, so this one's may not be real."]}, "run_times": {"this_property": ["r²SCAN relaxation in a fixed cell, 10 runs (12 atoms, 315 k-points, spin-polarised): from 2.1 min to 5.5 min (both of those: 3 steps) on 16 vCPUs (AMD EPYC), summing to 37 min."]}}